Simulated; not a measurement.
{"formula": "Pb2In(PO4)(P2O7)", "space_group": "P2_1/c", "property": "band gap under pressure", "method": {"name": "r²SCAN, from cells of slightly less and more volume with the shape and atoms relaxed, at 0 K", "program": "dft", "known_error": "In our tests of r²SCAN on nine mostly stiff crystals without moments, the gap's dE/d ln V was on average 1.0 eV from the measured one and its dE/dP 7 meV per GPa, though a soft crystal's error per GPa can be many times that."}, "notes": ["The slopes leave out spin–orbit coupling, which can change them.", "The remaining notes are on the crystal's structure and ground state.", "The gap in r²SCAN is typically 20 to 30% too narrow, by our tests.", "With spin–orbit coupling a gap in r²SCAN is usually too narrow, so it needn't be nearer the real one than the gap without."], "caution": "Some of these results are doubtful; see the notes after them.", "structure": {"cell": {"a": 6.635, "b": 7.07, "c": 20.062, "beta": 99.7}, "sites": [["Pb", "4e", 0.1665, 0.0272, 0.268], ["Pb", "4e", 0.1719, 0.1226, 0.5755], ["In", "4e", 0.4479, 0.6299, 0.6213], ["P", "4e", 0.0675, 0.1399, 0.9096], ["P", "4e", 0.3154, 0.6957, 0.4543], ["P", "4e", 0.3191, 0.5317, 0.2262], ["O", "4e", 0.0196, 0.1897, 0.4494], ["O", "4e", 0.1282, 0.5411, 0.6261], ["O", "4e", 0.1742, 0.6689, 0.9114], ["O", "4e", 0.1827, 0.6801, 0.251], ["O", "4e", 0.1846, 0.5063, 0.4649], ["O", "4e", 0.1883, 0.1439, 0.7028], ["O", "4e", 0.2166, 0.1792, 0.8608], ["O", "4e", 0.3934, 0.7337, 0.0257], ["O", "4e", 0.4093, 0.5993, 0.163], ["O", "4e", 0.4931, 0.5164, 0.7203], ["O", "4e", 0.4942, 0.6354, 0.42]], "relaxed_in": "r²SCAN", "starting_structure": "a calculated one from the Materials Project"}, "values": {"gap_slope_with_pressure_meV_per_GPa": 19.8, "gap_slope_with_log_volume_eV": -1.09, "least_direct_gap_slope_with_log_volume_eV": null, "hydrostatic_bulk_modulus_GPa": 55.1}, "ground_state": {"method": "r²SCAN", "program": "dft", "energy_above_hull_meV_per_atom": 0, "band_gap_eV": 4.84, "band_gap_with_spin_orbit_eV": 4.46, "magnetic_order": "none"}, "notes_on_the_results": {"notes": ["With 2% less and more volume (steps of 0.02 in ln V), and the shape and atoms relaxed, the pressure changes by +1.22 and −0.98 GPa, which is a bulk modulus of 55.1 GPa. Each 1% of volume changes a by 0.17%, b by 0.52% and c by 0.36%, and the angles too.", "The r²SCAN gap changes by +22 meV when squeezed and by −22 meV when stretched, so dE/d ln V is −1.09 eV and dE/dP is 19.8 meV per GPa.", "The least direct gap changes by −13 meV when squeezed and by −26 meV when stretched. Those make no single slope. The squeezed side alone gives a dE/d ln V of 0.66 eV and the stretched side −1.28, and neither counts as a result.", "The remaining notes are on the crystal's structure and ground state.", "The ground state's band edges weren't searched for again with spin–orbit coupling, so its gap with that may be too wide."]}, "run_times": {"this_property": ["r²SCAN relaxation in a fixed cell, 9 runs (68 atoms, 48 k-points): from 1.8 min (6 steps) to 4.5 min (8 steps) on 16 vCPUs (Intel Xeon), summing to 23 min.", "r²SCAN single point with band energies, 3 runs (68 atoms, 12 k-points, bands at 31 k-points): 40 to 53 s each on 16 vCPUs (Intel Xeon), summing to 2.4 min.", "Together these used 6.9 vCPU-hours."]}}